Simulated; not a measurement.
{"formula": "Eu2O3", "space_group": "P-3m1", "property": "orbital make-up of the electronic states", "method": {"name": "r²SCAN, with Löwdin's projections of the states", "program": "our DFT code", "known_error": "In our tests on 61 crystals, our DFT code and VASP agreed within 0.05 eV on a centre and 1 point on a share nine times in ten, but another choice of orbitals often changes a share by 10 to 60% of itself, and typically moves a centre by 0.1 eV, or by 0.3 for an early metal's d and 0.7 for a metal's p."}, "notes": ["Our DFT code projects the states on free atoms' orbitals, made orthogonal by Löwdin's method, and our own script averages over energy, so counts and shares are approximate.", "A shell's centre is the mean energy of the middle 80% of its filled states, over all its element's atoms, and its marks are the means around their 10% and 90% points. Its count includes its share of the bonds, so a formally empty shell has one too.", "What a shell has below the lowest energy that is counted, as in the 2s bands of N, O and F, is left out, so its count can be short.", "Energies are from the valence-band top, and states are counted down to −12 eV. A shell may have gaps between its marks, so its centre is a mean and needn't be a level. Weight in a distant band can pull a mark far out, and the centre too.", "The shares of the highest filled and the lowest empty state are means over any states that are degenerate with them. Those within 0.3 eV can differ, since a flatter band nearby can outweigh that state.", "The rest of the states lies in shells that aren't named, such as most elements' outer s, or in no orbital, as between the atoms. Most metals' empty p shells aren't projected on, so their neighbours' counts and shares take in part of that weight.", "The d shell of Eu is wide enough to take in part of the neighbours' states, so its weight in the filled states can be too high.", "These states are calculated without spin–orbit coupling, which would split Eu 4f.", "The remaining notes are on the crystal's structure and ground state.", "A real form can lie above another if it is made at high pressure or temperature. DFT can also misrank two forms, as r²SCAN puts rutile above anatase, and hcp Co above bcc.", "r²SCAN puts Eu's filled 4f levels too high, which narrows the gap of a compound of divalent Eu or closes it, and its volume can be 5% too small. It also binds trivalent Eu too weakly, by about 0.6 eV for each Eu atom beyond its usual error, in our test against measurement.", "Beside the open 4f shell of trivalent Ce, Eu or Yb, the gap in r²SCAN usually opens at the 4f levels, and was 4 to 8 times too narrow in our tests on five oxides.", "r²SCAN can choose the wrong magnetic order, or give one to a crystal that really has none."], "caution": "The crystal's structure or ground state is in some doubt; see the notes after the results.", "structure": {"cell": {"a": 3.765, "c": 5.84}, "sites": [["Eu", "2d", "1/3", "2/3", 0.2438], ["O", "1a", 0, 0, 0], ["O", "2d", "1/3", "2/3", 0.6494]], "relaxed_in": "r²SCAN", "starting_structure": "a calculated one from the Materials Project"}, "values": {"filled_shells": {"Eu 5d": {"electrons_per_atom": 1.2, "centre_eV": -2.92, "lower_mark_eV": -3.8, "upper_mark_eV": -1.6}, "Eu 4f": {"electrons_per_atom": 6.2, "centre_eV": -1.15, "lower_mark_eV": -2.1, "upper_mark_eV": -0.5}, "O 2p": {"electrons_per_atom": 4.8, "centre_eV": -2.35, "lower_mark_eV": -3.5, "upper_mark_eV": -1.1}}, "shares_within_0.3_eV_of_the_valence_band_top_percent": {"Eu 4f": 57, "O 2p": 38, "Eu 5d": 2, "the rest": 2}, "shares_within_0.3_eV_of_the_conduction_band_bottom_percent": {"Eu 4f": 88, "O 2p": 7, "Eu 5d": 3, "the rest": 2}, "shares_of_the_highest_filled_state_percent": {"Eu 4f": 54, "O 2p": 42, "Eu 5d": 2, "the rest": 2}, "shares_of_the_lowest_empty_state_percent": {"Eu 4f": 97, "Eu 5d": 1, "the rest": 2}, "other_spins_edge_below_the_valence_band_top_eV": 1.03, "other_spins_edge_above_the_conduction_band_bottom_eV": 3.65, "top_and_bottom_have_opposite_spins": false}, "ground_state": {"method": "r²SCAN", "program": "our DFT code", "energy_above_hull_meV_per_atom": 26, "magnetic_order": "ferromagnetic"}, "notes_on_the_results": {"notes": ["The remaining notes are on the crystal's structure and ground state.", "The crystal lies 26 meV per atom above another structure of this formula, a measured one (COD 2300536) in space group Ia-3.", "Its Eu has a moment of about 6 μB, which marks it as trivalent, or nearly so. The real trivalent ion has no moment in its ground state, since its orbital moment, which is left out here, cancels its spin. r²SCAN also puts its one empty majority-spin 4f level at or just above the Fermi level, which closes any real gap or makes it far too narrow."]}, "run_times": {"this_property": ["Our DFT code, r²SCAN single point with density of states (5 atoms, 405 k-points, 2,890-point k-mesh for the density of states, spin-polarised): 15 s on 16 vCPUs (AMD EPYC)."]}}